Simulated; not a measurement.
{"material": "amorphous Ta₂O₅", "defect": "interstitial Fe", "method": "These results are calculated by density functional theory, in the hybrid HSE06 unless a key names another functional. The film is modelled by 6 periodic cells, with no surface, which were chosen from 8 for a low energy and a wide gap. First the learned potential PET-MAD-S 1.6 quenched them from the melt at about 70 K/ps, with springs to keep hot anions from pairing. r²SCAN then aged each by keeping whichever of over 100 local disturbances lowered it, and r²SCAN+rVV10 relaxed it to zero stress. Plain r²SCAN then relaxed its atoms once more. Each site is a random hollow of a cell. The film only relaxes about the defect, and isn't melted or annealed with it, so an impurity that was there during growth may be bonded otherwise. The search can move the defect by a bond or more, and to another place at each charge. Our plane-wave PAW DFT code relaxed each charge at fixed volume and spin, first in r²SCAN (500 eV) from distorted starts and from the neighbouring charges' structures, and then in HSE06 (450 eV) from the best of those, at Γ. Spin–orbit coupling and zero-point motion are left out. Charged cells have Kumagai and Oba's correction, and vertical levels that of Gake et al., both in our own code, with the film's dielectric constants from perturbation theory in r²SCAN, at Γ in one to three of its cells.", "known_error": "In our tests, mostly on vacancies, H and main-group guests in oxides and nitrides, a site's thermodynamic level in HSE06 moved by 0.05 eV in VASP at the same structures (root mean square), by 0.2 in a cell four times as large, and by 0.2 with 60% more starts, which moved a mean of six sites by 0.1. Most hardly moved, and a few by 1 eV or more. Those starts moved HSE06's vertical levels by 0.4 eV, and formation energies in both HSE06 and r²SCAN by 0.2, apart from two sites in Si₃N₄. Where we compared them, HSE06's gaps of such cells lay from about 1.5 eV under measured ones (SiO₂ and AlN) to about 1 over (Nb₂O₅), so whether a level near an edge is in a real film's gap isn't settled.", "check_against_measurements": "In HSE06, eleven vertical levels in amorphous oxides were 0.9 eV from measured absorption, photoemission and detrapping energies (root mean square), which misses our bar of 0.6, though an absorption also has the attraction that these leave out. The error in a change was 1.2 eV, against 2.1 for predicting none. HSE06's thermodynamic levels in two silicate glasses failed against redox potentials in melts: under 80% of pairs were in order, and changes were worse than predicting none. A melt compensates each charge and these cells don't, and the errors follow the defect's charge, by about 1 eV for each unit.", "definitions": "A level is the Fermi level at which two relaxed charges are equal in energy, whatever barrier lies between them. A vertical level keeps the atoms of its first charge, and has no attraction between electron and hole. Each method's edges are its own highest filled and lowest empty levels of the same cell with nothing added. They can be tail states, and they and the film's own traps can lie on the miscoordinated atoms that a fast quench leaves. U is the level at which a charge gains an electron less that at which it loses one. It is given only at sites where every carrier is on or beside the defect, and the spin on the Fe changes in both steps with no bond between anions made or broken, so its mean needn't be the difference of the mean levels. A carrier counts as spread if under about half of it lies in a sphere of 15 atoms' volume. So small a cell can't hold a shallow, hydrogen-like state. A state with no unpaired electron is spin-restricted. Each method has its own state of each charge, which is the lowest that it found, except that one with a spread carrier has to be 0.7 eV lower to count, and one with a carrier trapped elsewhere 0.5 eV. Charges that weren't tried can be lower, as the film itself can trap further carriers. A bond is any contact within 0.45 Å of the covalent radii's sum that no third atom bridges at over 80°. Formation energies have the Fermi level at the method's own valence edge, and exchange atoms with bcc Fe. They leave out what the glass itself gained, where undoing the defect shows a gain. If the Fe held all the change, its formal valence would be the charge. An atom's spin or share is that in its Voronoi cell.", "charges_tried": ["+4", "+3", "+2", "+1", "0"], "site": "2 of 6", "place_angstrom": [8.93, 7.78, 4.46], "the_host_cells_atoms_by_number_of_bonds_in_r2scan": {"O": {"2": 39, "3": 36}, "Ta": {"5": 3, "6": 19, "7": 7, "8": 1}}, "structure_before_relaxing_made_from_the_r2scan_host": {"lattice_angstrom": [[10.972, 0.326, 0.178], [0.326, 10.692, 0.306], [0.178, 0.302, 11.403]], "positions_angstrom": {"O1": [9.12, 1.11, 5.41], "O2": [6.64, 9.66, 9.04], "O3": [6.94, 6.23, 7.43], "O4": [2.41, 11.3, 6.2], "O5": [-0.69, 6.85, 5.86], "O6": [0.71, 10.57, 8.87], "O7": [4.7, 2.61, 10.35], "O8": [5.0, 7.22, 8.99], "O9": [5.05, 10.96, 4.93], "O10": [4.13, 5.21, 5.41], "O11": [1.78, 2.2, 9.85], "O12": [7.24, 2.14, 0.61], "O13": [6.12, 8.64, 3.87], "O14": [2.3, 6.56, 7.61], "O15": [3.1, 6.68, 10.69], "O16": [1.21, -0.17, 0.06], "O17": [9.2, 5.9, 4.28], "O18": [11.85, 8.94, 10.78], "O19": [10.72, 2.73, 11.84], "O20": [6.11, 3.66, 3.48], "O21": [3.36, 7.73, 4.37], "O22": [10.75, 1.38, 3.61], "O23": [0.74, 7.41, 3.54], "O24": [1.09, 4.45, 0.43], "O25": [10.9, 8.22, 8.24], "O26": [6.83, 5.93, 4.72], "O27": [7.34, 10.65, 6.46], "O28": [9.76, 2.86, 9.66], "O29": [2.49, 4.42, 9.53], "O30": [5.36, 8.13, 11.57], "O31": [5.08, 6.54, 2.51], "O32": [4.83, 9.87, 7.11], "O33": [9.37, 0.71, 1.64], "O34": [8.5, 4.32, 6.14], "O35": [7.92, 8.31, 6.05], "O36": [9.06, 9.84, 4.25], "O37": [0.17, 4.16, 8.31], "O38": [1.68, 2.04, 1.8], "O39": [10.62, 2.53, 6.91], "O40": [9.73, 5.13, 11.0], "O41": [7.64, 4.14, 8.94], "O42": [5.32, 7.67, 6.09], "O43": [-1.21, 10.54, 10.7], "O44": [2.3, 7.06, 1.43], "O45": [9.37, 5.84, 7.84], "O46": [1.03, 5.11, 5.94], "O47": [9.27, 8.24, 10.52], "O48": [0.05, 4.51, 2.79], "O49": [8.17, 2.11, 7.61], "O50": [3.13, 0.96, 8.37], "O51": [4.05, 9.06, 2.14], "O52": [7.53, 6.54, 10.31], "O53": [1.52, 9.93, 2.88], "O54": [2.13, 5.14, 3.78], "O55": [3.35, 3.11, 3.4], "O56": [2.87, 3.1, 7.06], "O57": [10.34, 6.9, 1.13], "O58": [4.72, 1.64, 1.7], "O59": [1.23, 2.74, 4.7], "O60": [5.44, 5.37, 10.97], "O61": [3.26, 9.29, 9.56], "O62": [6.61, 10.23, 1.36], "O63": [3.38, 4.55, 1.39], "O64": [5.05, 10.72, 10.9], "O65": [4.38, 2.5, 5.35], "O66": [4.72, 4.62, 8.47], "O67": [7.19, 1.25, 9.94], "O68": [7.52, 7.62, 1.45], "O69": [7.94, 5.13, 1.75], "O70": [11.21, 10.17, 6.13], "O71": [0.66, 6.06, 9.71], "O72": [6.82, 1.14, 3.43], "O73": [8.72, 3.01, 3.49], "O74": [9.09, 10.19, 8.16], "O75": [5.35, 1.66, 7.69], "Ta76": [2.46, 8.34, 2.86], "Ta77": [4.45, 6.31, 12.17], "Ta78": [7.82, 4.61, 3.48], "Ta79": [5.12, 9.08, 9.89], "Ta80": [0.24, 5.82, 4.24], "Ta81": [0.33, 6.09, 7.58], "Ta82": [2.77, 3.79, 5.21], "Ta83": [5.98, 8.61, 1.94], "Ta84": [0.95, 6.64, -0.04], "Ta85": [8.39, 6.34, 6.15], "Ta86": [1.78, 3.88, 2.24], "Ta87": [0.42, 0.71, 1.55], "Ta88": [5.6, 1.16, 0.05], "Ta89": [11.29, 4.23, 10.46], "Ta90": [8.83, 1.56, -0.27], "Ta91": [9.37, 9.85, 6.15], "Ta92": [8.78, 6.74, 11.74], "Ta93": [8.68, 1.03, 3.46], "Ta94": [0.26, 1.14, 5.36], "Ta95": [10.26, 9.46, 9.58], "Ta96": [5.11, 2.06, 3.51], "Ta97": [3.45, 2.87, 8.94], "Ta98": [7.32, 11.47, 8.37], "Ta99": [3.45, 6.04, 8.92], "Ta100": [6.5, 5.53, 9.11], "Ta101": [6.09, 9.38, 5.7], "Ta102": [3.84, 0.93, 6.44], "Ta103": [4.97, 6.63, 4.59], "Ta104": [2.15, 10.82, 9.91], "Ta105": [9.28, 3.69, 7.79], "Fe106": [8.93, 7.78, 4.46]}}, "gap_in_hse06_ev": 4.84, "gap_in_r2scan_ev": 3.73, "levels": [{"charges": "+4/+3", "above_valence_edge_in_hse06_ev": 0.33, "below_conduction_edge_in_hse06_ev": 4.51, "above_valence_edge_in_r2scan_ev": 0.3, "notes_on_hse06": ["Here the spin changes on the atoms beside the Fe, and hardly on the Fe itself."]}, {"charges": "+3/+2", "above_valence_edge_in_hse06_ev": 2.18, "below_conduction_edge_in_hse06_ev": 2.67, "above_valence_edge_in_r2scan_ev": 1.83}, {"charges": "+2/+1", "above_valence_edge_in_hse06_ev": 4.13, "below_conduction_edge_in_hse06_ev": 0.71, "above_valence_edge_in_r2scan_ev": 3.22, "notes_on_hse06": ["Here a carrier lies mainly on the film's atoms beyond the defect's first neighbours at charge +1, in a trap that the film has anyway or that the defect made."]}, {"charges": "+1/0", "above_valence_edge_in_hse06_ev": 4.68, "below_conduction_edge_in_hse06_ev": 0.16, "above_valence_edge_in_r2scan_ev": 3.58, "notes_on_hse06": ["Here a carrier lies mainly on the film's atoms beyond the defect's first neighbours at charge +1, in a trap that the film has anyway or that the defect made."]}], "vertical_levels": [{"from_charge": "+4", "to_charge": "+3", "above_valence_edge_in_hse06_ev": 2.1, "below_conduction_edge_in_hse06_ev": 2.75}, {"from_charge": "+3", "to_charge": "+2", "above_valence_edge_in_hse06_ev": 3.31, "below_conduction_edge_in_hse06_ev": 1.54}, {"from_charge": "+2", "to_charge": "+3", "above_valence_edge_in_hse06_ev": 0.59, "below_conduction_edge_in_hse06_ev": 4.25}, {"from_charge": "0", "to_charge": "+1", "above_valence_edge_in_hse06_ev": 3.71, "below_conduction_edge_in_hse06_ev": 1.13}], "states_in_hse06": [{"charge": "+4", "unpaired_electrons": 6, "carriers": "on or beside the defect", "lowest_of_the_charges_tried_at_fermi_levels": "below 0.33 eV", "formation_energy_in_r2scan_ev": -6.63, "correction_included_in_hse06_ev": 1.74, "bonds_of_the_added_Fe": "O at 1.83, O at 1.96, O at 2.05, O at 2.11, O at 2.23 Å", "atoms_with_most_spin": [{"atom": "Fe106", "spin": 4.28}, {"atom": "O68", "spin": 0.95, "from_the_added_atom_angstrom": 2.2, "bonds": "Fe at 2.23, Ta at 2.28, Ta at 2.29 Å"}, {"atom": "O17", "spin": 0.26, "from_the_added_atom_angstrom": 1.8, "bonds": "Fe at 1.83, Ta at 2.17, Ta at 2.35, Ta at 2.36 Å"}, {"atom": "O36", "spin": 0.13, "from_the_added_atom_angstrom": 2.0, "bonds": "Fe at 1.96, Ta at 2.10, Ta at 2.12 Å"}], "other_minima": [{"uncorrected_energy_over_this_in_hse06_ev": 0.04, "unpaired_electrons": 4}, {"uncorrected_energy_over_this_in_hse06_ev": 0.26, "unpaired_electrons": 4}], "unpaired_electrons_tried_in_either_method": [0, 2, 4, 6], "starts": {"HSE06": 3, "r²SCAN": 23}, "largest_force_ev_per_angstrom": 0.031, "relaxed_positions_of_atoms_that_moved_over_0.15_angstrom": {"O1": [9.03, 1.13, 5.22], "O17": [9.11, 6.68, 3.84], "O23": [0.5, 7.36, 3.49], "O25": [10.79, 8.07, 8.25], "O33": [9.44, 0.61, 1.54], "O34": [9.1, 4.78, 5.12], "O36": [9.23, 9.74, 4.03], "O39": [10.56, 2.6, 6.79], "O45": [9.37, 5.45, 7.53], "O48": [-0.09, 4.42, 2.82], "O49": [8.11, 2.19, 7.48], "O51": [3.91, 9.13, 2.2], "O53": [1.35, 9.82, 2.82], "O57": [10.34, 7.12, 1.24], "O59": [1.26, 2.79, 4.55], "O68": [7.8, 7.87, 1.67], "O69": [7.87, 5.45, 1.76], "O73": [8.68, 3.01, 3.09], "Ta76": [2.29, 8.25, 2.94], "Ta80": [0.07, 5.61, 4.29], "Ta83": [5.69, 8.68, 1.98], "Ta85": [8.32, 6.43, 6.05], "Ta89": [11.52, 4.18, 10.51], "Ta92": [8.84, 6.63, 11.61], "Ta93": [8.67, 1.12, 3.3], "Ta105": [9.36, 3.53, 7.99], "Fe106": [9.62, 8.18, 2.92]}}, {"charge": "+3", "unpaired_electrons": 5, "carriers": "on or beside the defect", "lowest_of_the_charges_tried_at_fermi_levels": "above 0.33 eV and below 2.18 eV", "formation_energy_in_r2scan_ev": -6.33, "correction_included_in_hse06_ev": 1.1, "bonds_of_the_added_Fe": "O at 1.88, O at 1.96, O at 1.98, O at 2.12, O at 2.26 Å", "atoms_with_most_spin": [{"atom": "Fe106", "spin": 4.29}, {"atom": "O17", "spin": 0.2, "from_the_added_atom_angstrom": 1.9, "bonds": "Fe at 1.88, Ta at 2.12, Ta at 2.29, Ta at 2.39 Å"}, {"atom": "O68", "spin": 0.15, "from_the_added_atom_angstrom": 2.0, "bonds": "Fe at 1.96, Ta at 1.97, Ta at 2.27 Å"}, {"atom": "O36", "spin": 0.12, "from_the_added_atom_angstrom": 2.0, "bonds": "Fe at 1.98, Ta at 2.11, Ta at 2.12 Å"}], "other_minima": [{"uncorrected_energy_over_this_in_hse06_ev": 0.16, "unpaired_electrons": 5}], "unpaired_electrons_tried_in_either_method": [1, 3, 5], "starts": {"HSE06": 3, "r²SCAN": 19}, "largest_force_ev_per_angstrom": 0.021, "relaxed_positions_of_atoms_that_moved_over_0.15_angstrom": {"O1": [9.02, 1.08, 5.23], "O5": [-0.69, 6.69, 5.88], "O17": [9.19, 6.52, 3.93], "O23": [0.57, 7.44, 3.45], "O25": [10.79, 8.05, 8.26], "O33": [9.43, 0.61, 1.54], "O34": [8.7, 4.57, 5.35], "O36": [9.21, 9.7, 4.02], "O39": [10.56, 2.58, 6.78], "O45": [9.4, 5.47, 7.58], "O48": [-0.01, 4.46, 2.92], "O57": [10.32, 7.06, 1.28], "O68": [7.84, 7.85, 1.76], "O69": [7.89, 5.28, 1.79], "O73": [8.68, 2.95, 3.14], "Ta89": [11.49, 4.19, 10.52], "Ta92": [8.81, 6.59, 11.71], "Ta93": [8.65, 1.06, 3.31], "Ta105": [9.35, 3.53, 7.96], "Fe106": [9.42, 8.08, 2.9]}}, {"charge": "+2", "unpaired_electrons": 4, "carriers": "on or beside the defect", "lowest_of_the_charges_tried_at_fermi_levels": "above 2.18 eV and below 4.13 eV", "formation_energy_in_r2scan_ev": -4.5, "correction_included_in_hse06_ev": 0.67, "bonds_of_the_added_Fe": "O at 2.04, O at 2.15, O at 2.18, O at 2.24, O at 2.26 Å", "atoms_with_most_spin": [{"atom": "Fe106", "spin": 3.76}], "other_minima": [{"uncorrected_energy_over_this_in_hse06_ev": 0.21, "unpaired_electrons": 4}], "unpaired_electrons_tried_in_either_method": [0, 2, 4], "starts": {"HSE06": 2, "r²SCAN": 19}, "largest_force_ev_per_angstrom": 0.023, "relaxed_positions_of_atoms_that_moved_over_0.15_angstrom": {"O17": [9.18, 6.19, 4.13], "O34": [8.59, 4.41, 5.93], "O36": [9.19, 9.75, 4.12], "O52": [7.46, 6.46, 10.43], "O57": [10.3, 7.0, 1.3], "O68": [7.73, 7.73, 1.68], "Fe106": [9.46, 8.08, 2.97]}}, {"charge": "+1", "unpaired_electrons": 3, "carriers": "some trapped elsewhere in the film", "lowest_of_the_charges_tried_at_fermi_levels": "above 4.13 eV and below 4.68 eV", "formation_energy_in_r2scan_ev": -1.28, "correction_included_in_hse06_ev": 0.3, "bonds_of_the_added_Fe": "O at 1.97, O at 2.12, O at 2.22, O at 2.25, O at 2.27 Å", "atoms_with_most_spin": [{"atom": "Fe106", "spin": 3.71}, {"atom": "Ta91", "spin": -0.52, "from_the_added_atom_angstrom": 3.7, "bonds": "O at 1.89, O at 2.03, O at 2.10, O at 2.10, O at 2.13, O at 2.16 Å"}, {"atom": "Ta93", "spin": -0.11, "from_the_added_atom_angstrom": 3.7, "bonds": "O at 1.86, O at 1.94, O at 2.00, O at 2.00, O at 2.02, O at 2.13 Å"}], "other_minima": [{"uncorrected_energy_over_this_in_hse06_ev": 0.07, "unpaired_electrons": 5}], "unpaired_electrons_tried_in_either_method": [1, 3, 5], "starts": {"HSE06": 2, "r²SCAN": 21}, "largest_force_ev_per_angstrom": 0.026, "relaxed_positions_of_atoms_that_moved_over_0.15_angstrom": {"O17": [9.18, 6.15, 4.13], "O34": [8.59, 4.4, 5.96], "O36": [9.27, 9.71, 4.0], "O57": [10.31, 7.0, 1.29], "O68": [7.73, 7.73, 1.66], "Fe106": [9.51, 8.07, 2.94]}}, {"charge": "0", "unpaired_electrons": 2, "carriers": "on or beside the defect", "lowest_of_the_charges_tried_at_fermi_levels": "above 4.68 eV", "formation_energy_in_r2scan_ev": 2.3, "bonds_of_the_added_Fe": "O at 1.92, O at 1.97, O at 2.20, O at 2.28 Å", "atoms_with_most_spin": [{"atom": "Fe106", "spin": 3.14}, {"atom": "Ta91", "spin": -0.51, "from_the_added_atom_angstrom": 2.7, "bonds": "O at 1.89, O at 2.03, O at 2.05, O at 2.08, O at 2.15, O at 2.17 Å"}, {"atom": "Ta80", "spin": -0.37, "from_the_added_atom_angstrom": 2.6, "bonds": "O at 1.91, O at 1.93, O at 2.01, O at 2.05, O at 2.12, O at 2.15 Å"}], "other_minima": [{"uncorrected_energy_over_this_in_hse06_ev": -0.14, "unpaired_electrons": 4, "carriers": "some trapped elsewhere in the film"}], "unpaired_electrons_tried_in_either_method": [0, 2, 4], "starts": {"HSE06": 3, "r²SCAN": 22}, "largest_force_ev_per_angstrom": 0.014, "relaxed_positions_of_atoms_that_moved_over_0.15_angstrom": {"O53": [1.42, 9.84, 2.8], "O70": [11.19, 10.31, 6.2], "Ta80": [0.28, 5.62, 4.27], "Fe106": [9.88, 8.17, 4.2]}}]}